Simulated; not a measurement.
{"formula": "Zr6RuGe2", "space_group": "P-62m", "property": "Bader charges", "method": {"name": "r²SCAN, with Bader's analysis of the density", "program": "our DFT code", "known_error": "In our tests on over 100 crystals, our DFT code's and VASP's mean charges of an element differed by 0.01 e in the median, and by about 0.3 e at most, in perchlorates, where our DFT code's match a calculation with all the electrons."}, "notes": ["A Bader charge is not an oxidation state: in a salt it's usually smaller, and in an alloy it also counts how the atoms share the space.", "Our own script averages the atoms' charges, and gives any maximum of the density on a bond between two like atoms of a non-metal or metalloid to those atoms.", "Electrons between the atoms, as in an electride, count as an atom's unless the density has a maximum there."], "values": {"mean_charges_e": {"Zr": 1.03, "Ru": -2.39, "Ge": -1.91}, "mean_basin_volumes_Å3": {"Zr": 17.2, "Ru": 25.9, "Ge": 25.7}}, "structure": {"cell": {"a": 7.614, "c": 3.599}, "sites": [["Zr", "3f", 0.4123, 0, 0], ["Zr", "3g", 0.7446, 0, 0.5], ["Ru", "1a", 0, 0, 0], ["Ge", "2d", "1/3", "2/3", 0.5]], "relaxed_in": "r²SCAN", "starting_structure": "a calculated one from the Alexandria database"}, "ground_state": {"method": "r²SCAN", "program": "our DFT code", "energy_above_hull_meV_per_atom": 84, "magnetic_order": "none"}, "run_times": {"this_property": ["Our DFT code, r²SCAN single point with Bader charges (9 atoms, 686 k-points): 37 s on 4 vCPUs (AMD EPYC)."]}}